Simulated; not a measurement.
{"formula": "Y3NbCo8", "space_group": "R3m", "property": "relaxed structure and formation energy", "method": {"name": "r²SCAN", "program": "dft", "known_error": "On magnetic metals in our tests, it missed measured formation enthalpies by 0.08 eV per atom and volumes by 2% on average. Its competing phases and elements may have used any of our builds. Put on one zero, their energies agreed within 0.13 meV per atom in nine of ten, but about one magnetic run in fifty ended in another state."}, "notes": ["A learned potential took the relaxation's first steps, and DFT finished it. No distortion of lower symmetry was looked for, except any that an order of spins or orbitals brings, so the crystal may be unstable against one.", "The hull is built from a list of measured and predicted phases of these elements, in the same method. Most of those were relaxed by a learned potential and then loosely by DFT, which in a few left the potential's cell as it was.", "In our tests the cohesive energies of 22 transition metals missed by 0.4 eV per atom on average, and a compound carries its elements' errors in proportion.", "The states at the Fermi level are averaged over about 0.1 eV.", "A label such as Y1 counts that element's sites, in the structure's order.", "The formation energy is relative to hcp Y (ferromagnetic in r²SCAN, unlike the real metal; the moments lower that metal by about 40 meV per Y atom), bcc Nb and ferromagnetic fcc Co (lower in r²SCAN than its usual form).", "Our list of phases has no other structure of this formula, so none was compared.", "r²SCAN puts the magnetic metals Cr, Fe and Co too low in energy beside many of their compounds, so one that has been made can seem unstable, most of all where that element is among its competing phases. In our tests, the formation energies of CoSb, Co₂P, Zr₂Co, HfCo₂, FeGe, FeSi and Cr₃Si lay about 0.1 to 0.2 eV per atom above measured ones, but those of Pt's alloys with Cr or Fe (CrPt₃, FePt, FePt₃ and Fe₃Pt) lay about as far below.", "r²SCAN can give a metal moments that are too large, or that the real one lacks, and can choose the wrong order."], "caution": "Some of these results are doubtful; see the notes after them.", "structure": {"cell": {"a": 4.999, "c": 24.438}, "sites": [["Y", "3a", 0, 0, 0], ["Y", "3a", 0, 0, 0.1261], ["Y", "3a", 0, 0, 0.5014], ["Nb", "3a", 0, 0, 0.6247], ["Co", "3a", 0, 0, 0.3131], ["Co", "3a", 0, 0, 0.8123], ["Co", "9b", 0.1643, 0.8357, 0.8993], ["Co", "9b", 0.1688, 0.8312, 0.3932]], "relaxed_in": "r²SCAN", "before_relaxation": {"source": "a calculated one from the Alexandria database", "space_group": "R3m", "cell": {"a": 4.992, "c": 24.484}, "sites": [["Y", "3a", 0, 0, 0], ["Y", "3a", 0, 0, 0.1263], ["Y", "3a", 0, 0, 0.502], ["Nb", "3a", 0, 0, 0.6245], ["Co", "3a", 0, 0, 0.3128], ["Co", "3a", 0, 0, 0.8132], ["Co", "9b", 0.1636, 0.8364, 0.8999], ["Co", "9b", 0.1692, 0.8308, 0.3933]]}}, "values": {"formation_energy_eV_per_atom": -0.019, "energy_above_hull_meV_per_atom": 116, "cohesive_energy_eV_per_atom": 4.74, "band_gap_eV": 0.0, "states_at_fermi_level_per_eV_per_atom": 0.84, "unenhanced_sommerfeld_coefficient_mJ_per_K2_per_mol_of_atoms": 1.99, "density_g_per_cm3": 7.83, "volume_Å3_per_atom": 14.69, "magnetic_order": "ferrimagnetic", "kind_of_order_is_decided_in_this_method": false, "net_moment_μB_per_formula_unit": 7.6, "dimensions_of_bonding": 3, "is_polar": true, "nearest_neighbours_Å": {"Co–Co": 2.44, "Y–Co": 2.84, "Nb–Co": 2.87}, "neighbours": {"Y1": "12 Co (3 at 2.84, 6 at 2.90 and 3 at 2.93 Å), 3 Nb at 3.06 Å and 1 Y at 3.08 Å", "Y2": "12 Co (3 at 2.93, 6 at 2.98 and 3 at 2.99 Å) and 4 Y (3 at 3.06 and 1 at 3.08 Å)", "Y3": "12 Co (3 at 2.94, 6 at 2.96 and 3 at 3.02 Å), 1 Nb at 3.01 Å and 3 Y at 3.06 Å", "Nb": "12 Co (3 at 2.87, 6 at 2.88 and 3 at 2.93 Å) and 4 Y (1 at 3.01 and 3 at 3.06 Å)", "Co1": "6 Co (3 at 2.44 and 3 at 2.45 Å), 3 Y at 2.93 Å and 3 Nb at 2.93 Å [icosahedron]", "Co2": "6 Co (3 at 2.53 and 3 at 2.56 Å) and 6 Y (3 at 2.93 and 3 at 2.94 Å) [icosahedron]", "Co3": "6 Co at 2.45 to 2.56 Å, 4 Y (1 at 2.84, 2 at 2.96 and 1 at 2.99 Å) and 2 Nb at 2.88 Å [icosahedron]", "Co4": "6 Co (1 at 2.44, 2 at 2.47 and 3 at 2.53 Å), 1 Nb at 2.87 Å and 5 Y (2 at 2.90, 2 at 2.98 and 1 at 3.02 Å) [icosahedron]"}, "lowest_mixture_of_other_formulas": [{"formula": "Y3Co8", "space_group": "Im-3m", "share_of_atoms": 0.733, "formation_energy_eV_per_atom": -0.14, "structure_is_by_analogy": true}, {"formula": "NbCo", "space_group": "Pm-3m", "share_of_atoms": 0.167, "formation_energy_eV_per_atom": -0.127, "structure_is_from": "the Materials Project"}, {"formula": "YCo", "space_group": "R-3m", "share_of_atoms": 0.1, "formation_energy_eV_per_atom": -0.116, "structure_is_from": "the Materials Project"}], "energy_above_that_mixture_meV_per_atom": 116}, "notes_on_the_results": {"notes": ["The magnetic order is undecided, since the lowest states are too close to rank with confidence."]}, "run_times": {"relaxation_and_ground_state": ["The learned potential PET-OMat, first guess at the structure, which DFT may not use (12 atoms): 11 s on 4 vCPUs (AMD EPYC).", "r²SCAN single point, 2 runs (12 atoms, spin-polarised): 88 s (64 k-points) and 1.9 min (196 k-points, light settings) on 4 vCPUs (Intel Xeon).", "r²SCAN relaxation, 5 runs (spin-polarised): from 26 s (12 atoms, 240 k-points, 3 steps) to 2.8 min (12 atoms, 256 k-points, 9 steps) on 16 vCPUs, summing to 6.2 min.", "r²SCAN single point, 16 runs (12 atoms, 196 k-points, light settings): from 21 s to 1.9 min (both of those: spin-polarised) on 4 vCPUs (Intel Xeon), summing to 15 min.", "r²SCAN single point, 51 runs (spin-polarised): from 15 s (24 atoms, 98 k-points, light settings) to 3.5 min (12 atoms, 196 k-points, light settings) on 16 vCPUs, summing to 36 min.", "r²SCAN single point with band energies (12 atoms, 512 k-points, bands at 150 k-points, spin-polarised): 99 s on 16 vCPUs (Intel Xeon).", "Together these used 13 vCPU-hours."]}}